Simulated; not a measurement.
{"formula": "Rb3Sr2NpS6", "space_group": "C2/m", "property": "Bader charges", "method": {"name": "r²SCAN+rVV10, with Bader's analysis of the density", "program": "our DFT code", "known_error": "In our tests on over 100 crystals, our DFT code's and VASP's mean charges of an element differed by 0.01 e in the median, and by about 0.3 e at most, in perchlorates, where our DFT code's match a calculation with all the electrons."}, "notes": ["A Bader charge is not an oxidation state: in a salt it's usually smaller, and in an alloy it also counts how the atoms share the space.", "Our own script averages the atoms' charges, and gives any maximum of the density on a bond between two like atoms of a non-metal or metalloid to those atoms.", "The values leave out spin–orbit coupling.", "The remaining notes are on the crystal's structure and ground state.", "A partly filled 5f shell has several states in r²SCAN, and a calculation can end in one that is up to 0.1 eV per atom above the lowest, with another gap and another ranking of the magnetic orders.", "The ground state's moments on neptunium are the spins alone, without the orbital moments that spin–orbit coupling brings. The real moments on neptunium, and their order, may be quite different, or they may vanish.", "r²SCAN puts the filled 5f levels of neptunium too high and the empty ones too low, so the real gap may be much wider than r²SCAN's.", "r²SCAN+rVV10 can choose the wrong magnetic order, or give one to a crystal that really has none."], "values": {"mean_charges_e": {"Rb": 0.8, "Sr": 1.52, "Np": 2.08, "S": -1.26}, "mean_basin_volumes_Å3": {"Rb": 28.4, "Sr": 19.1, "Np": 18.4, "S": 35.0}}, "structure": {"cell": {"a": 7.321, "b": 12.663, "c": 7.97, "beta": 107.83}, "sites": [["Rb", "2a", 0, 0, 0], ["Rb", "4g", 0, 0.3262, 0], ["Sr", "4h", 0, 0.1662, 0.5], ["Np", "2d", 0, 0.5, 0.5], ["S", "4i", 0.2704, 0, 0.7005], ["S", "8j", 0.2157, 0.3506, 0.6985]], "relaxed_in": "r²SCAN+rVV10", "starting_structure": "a calculated one from the Alexandria database"}, "ground_state": {"method": "r²SCAN+rVV10", "program": "our DFT code", "energy_above_hull_meV_per_atom": 12, "magnetic_order": "antiferromagnetic"}, "run_times": {"this_property": ["Our DFT code, r²SCAN+rVV10 single point with Bader charges (24 atoms, 72 k-points, spin-polarised): 2.4 min on 16 vCPUs (AMD EPYC)."]}}